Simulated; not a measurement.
{"material": "Ba(110) on B-ended ReB₂(0001) (rhenium diboride structure)", "family": "metal films on borides", "design": {"metal": "Ba(110)", "substrate": "ReB2(0001):B"}, "interface": "Ba(110) on B-ended ReB₂(0001) (rhenium diboride structure)", "metal_structure": "bcc", "model": "A clean film on a clean face, at 0 K. It is strained to a common cell with at least six of its atoms to a layer, and never to a smaller one or a multiple of that, even where the two lattices match, so it usually meets the face at many different sites. The work of adhesion is the work to part them, or twice the metal's surface energy if that is less. The contact angle follows from it by the Young–Dupré equation.", "method": "r²SCAN+rVV10 with PAW at 450 eV, in the DFT code. The learned potential PET-MAD searched for the face's reconstruction and the film's placing, and DFT relaxed the lowest that it found, with the ceramic's lower half held and the film's outer layers rigid. There is no dipole correction. Each material's crystal and surface energy, and an insulator's band edges, were calculated once beforehand, and aren't among this design's timed runs.", "check_against_measurements": {"summary": "The work of adhesion was compared with published wetting, mostly read at second hand (Samsonov 1973, Passerone 2006 and 2007, and others). Nearly all is of liquid drops, whose works were divided by 0.78, the median ratio of the liquids' measured tensions to the calculated surface energies. On 18 pairs, changes were 1.21 J/m² off, against 1.36 for predicting none. All 18 were calculated to wet fully, though 13 were measured at over 90°, perhaps on oxidised faces. Each value is then twice the metal's surface energy, whatever the substrate. With one disputed pair, Cu on TiB₂, the method is no better than predicting no change. The height is unchecked. Those pairs are all on TiB₂, ZrB₂ and HfB₂, so the other borides are unchecked, as are films of Sb, Bi and compounds.", "properties": {"work of adhesion": {"bar": "missed, with an error in a change of 1.21 J/m² where at most 0.45 was allowed, and 55% of signs right where 80% were needed", "least_change_taken_as_resolved": "1.3 J/m²"}}}, "warnings": ["This face's ending names its highest atoms, or an ionic crystal's highest cation, which needn't make up its whole outer plane."], "work_of_adhesion_J_per_m2": 0.8, "work_to_part_J_per_m2": 2.17, "work_to_part_before_sides_relax_J_per_m2": 2.32, "work_to_part_by_PET_MAD_J_per_m2": 2.14, "given_back_as_sides_relax_J_per_m2": {"film": 0.09, "ceramic": 0.06}, "contact_angle_degrees": 0, "metal_surface_energy_J_per_m2": 0.4, "ceramic_surface_energy_mean_of_both_faces_J_per_m2": 4.27, "first_layer_above_highest_ceramic_atom_angstrom": 2.39, "first_layer_to_nearest_ceramic_atom": {"Ba–Re": {"least_angstrom": 4.23, "mean_angstrom": 4.27, "film_atoms": 6, "film_atoms_near_the_least": 6, "near_means_within_angstrom": 0.35}, "Ba–B": {"least_angstrom": 2.8, "mean_angstrom": 2.82, "film_atoms": 6, "film_atoms_near_the_least": 6, "near_means_within_angstrom": 0.35}}, "in_the_top_angstrom_of_a_cell_of_the_bare_face": "2 B", "area_angstrom2": 109.0, "film_principal_strains": [0.0225, 0.0018], "angle_as_laid_between_film_shortest_in_plane_bond_and_face_shortest_repeat_degrees": 0.0, "k_mesh": [3, 2, 1], "crystals": ["ReB₂ is indexed in P63/mmc, with a = 2.897 Å, c = 7.457 Å, as DFT relaxed it. It started from the Crystallography Open Database's entry 2310090, which PET-MAD relaxed first."], "structure_relaxed_by_PET_MAD": {"cell_angstrom": [[-4.346, -7.527, 0.0], [13.038, -2.509, 0.0], [0.0, 0.0, 37.059]], "elements": ["Re", "Re", "Re", "Re", "Re", "Re", "Re", "Re", "Re", "Re", "Re", "Re", "Re", "Re", "Re", "B", "B", "B", "B", "B", "B", "B", "B", "B", "B", "B", "B", "B", "B", "B", "B", "B", "B", "B", "B", "B", "B", "B", "B", "B", "B", "B", "B", "B", "B", "Re", "Re", "Re", "Re", "Re", "Re", "Re", "Re", "Re", "Re", "Re", "Re", "Re", "Re", "Re", "B", "B", "B", "B", "B", "B", "B", "B", "B", "B", "B", "B", "B", "B", "B", "B", "B", "B", "B", "B", "B", "B", "B", "B", "B", "B", "B", "B", "B", "B", "Re", "Re", "Re", "Re", "Re", "Re", "Re", "Re", "Re", "Re", "Re", "Re", "Re", "Re", "Re", "B", "B", "B", "B", "B", "B", "B", "B", "B", "B", "B", "B", "B", "B", "B", "B", "B", "B", "B", "B", "B", "B", "B", "B", "B", "B", "B", "B", "B", "B", "Re", "Re", "Re", "Re", "Re", "Re", "Re", "Re", "Re", "Re", "Re", "Re", "Re", "Re", "Re", "B", "B", "B", "B", "B", "B", "B", "B", "B", "B", "B", "B", "B", "B", "B", "B", "B", "B", "B", "B", "B", "B", "B", "B", "B", "B", "B", "B", "B", "B", "Ba", "Ba", "Ba", "Ba", "Ba", "Ba", "Ba", "Ba", "Ba", "Ba", "Ba", "Ba", "Ba", "Ba", "Ba", "Ba", "Ba", "Ba", "Ba", "Ba", "Ba", "Ba", "Ba", "Ba"], "positions_angstrom": [[5.794, -6.691, 5.5], [2.897, -6.691, 5.5], [-0.0, -6.691, 5.5], [-2.897, -6.691, 5.5], [7.243, -4.182, 5.5], [4.346, -4.182, 5.5], [1.448, -4.182, 5.5], [-1.449, -4.182, 5.5], [8.692, -6.691, 5.5], [8.692, -1.673, 5.5], [5.794, -1.673, 5.5], [2.897, -1.673, 5.5], [-0.0, -1.673, 5.5], [10.14, -4.182, 5.5], [7.243, -9.2, 5.5], [4.346, -5.854, 6.897], [1.449, -5.854, 6.897], [-1.449, -5.854, 6.897], [8.692, -8.364, 6.897], [5.794, -3.345, 6.897], [2.897, -3.345, 6.897], [-0.0, -3.345, 6.897], [10.14, -5.854, 6.897], [7.243, -5.854, 6.897], [2.897, -8.364, 6.897], [4.346, -0.836, 6.897], [1.449, -0.836, 6.897], [11.589, -3.345, 6.897], [8.692, -3.345, 6.897], [5.794, -8.364, 6.897], [5.794, -6.691, 7.626], [2.897, -6.691, 7.626], [-0.0, -6.691, 7.626], [-2.897, -6.691, 7.626], [7.243, -4.182, 7.626], [4.346, -4.182, 7.626], [1.448, -4.182, 7.626], [-1.449, -4.182, 7.626], [8.692, -6.691, 7.626], [8.692, -1.673, 7.626], [5.794, -1.673, 7.626], [2.897, -1.673, 7.626], [-0.0, -1.673, 7.626], [10.14, -4.182, 7.626], [7.243, -9.2, 7.626], [4.346, -5.854, 9.138], [1.449, -5.854, 9.138], [-1.449, -5.854, 9.138], [8.692, -8.364, 9.138], [5.794, -3.345, 9.138], [2.897, -3.345, 9.138], [-0.0, -3.345, 9.138], [10.14, -5.854, 9.138], [7.243, -5.854, 9.138], [2.897, -8.364, 9.138], [4.346, -0.836, 9.138], [1.449, -0.836, 9.138], [11.589, -3.345, 9.138], [8.692, -3.345, 9.138], [5.794, -8.364, 9.138], [5.794, -6.691, 10.646], [2.897, -6.691, 10.646], [0.0, -6.691, 10.646], [-2.897, -6.691, 10.646], [7.243, -4.182, 10.646], [4.346, -4.182, 10.646], [1.449, -4.182, 10.646], [-1.449, -4.182, 10.646], [8.692, -6.691, 10.646], [8.692, -1.673, 10.646], [5.794, -1.673, 10.646], [2.897, -1.673, 10.646], [0.0, -1.673, 10.646], [10.14, -4.182, 10.646], [7.243, -9.2, 10.646], [4.346, -5.854, 11.371], [1.449, -5.854, 11.371], [-1.449, -5.854, 11.371], [8.692, -8.364, 11.371], [5.794, -3.345, 11.371], [2.897, -3.345, 11.371], [0.0, -3.345, 11.371], [10.14, -5.854, 11.371], [7.243, -5.854, 11.371], [2.897, -8.364, 11.371], [0.0, -8.364, 11.371], [1.449, -0.836, 11.371], [11.589, -3.345, 11.371], [8.692, -3.345, 11.371], [5.794, -8.364, 11.371], [5.796, -6.692, 12.888], [2.897, -6.693, 12.889], [0.0, -6.692, 12.894], [-2.895, -6.691, 12.89], [7.243, -4.182, 12.891], [4.348, -4.182, 12.888], [1.45, -4.183, 12.891], [-1.447, -4.183, 12.89], [8.694, -6.691, 12.89], [8.692, -1.674, 12.888], [5.795, -1.673, 12.89], [2.9, -1.673, 12.891], [0.002, -1.675, 12.889], [10.14, -4.184, 12.89], [7.245, -9.202, 12.888], [4.345, -5.856, 14.382], [1.447, -5.857, 14.387], [-1.45, -5.854, 14.394], [8.694, -8.364, 14.386], [5.794, -3.344, 14.391], [2.9, -3.346, 14.384], [0.0, -3.349, 14.39], [10.141, -5.858, 14.39], [7.243, -5.857, 14.389], [2.895, -8.368, 14.388], [0.003, -8.366, 14.395], [1.45, -0.837, 14.386], [11.587, -3.351, 14.382], [8.688, -3.348, 14.385], [5.794, -8.368, 14.381], [5.792, -6.696, 15.093], [2.894, -6.7, 15.09], [-0.005, -6.694, 15.107], [-2.897, -6.687, 15.093], [7.236, -4.181, 15.1], [4.351, -4.177, 15.087], [1.453, -4.184, 15.099], [-1.449, -4.182, 15.091], [8.7, -6.692, 15.092], [4.341, -9.202, 15.088], [5.796, -1.676, 15.094], [2.907, -1.675, 15.095], [-0.003, -1.679, 15.089], [10.134, -4.19, 15.098], [7.249, -9.206, 15.089], [4.344, -5.851, 16.588], [1.454, -5.863, 16.597], [-1.463, -5.828, 16.616], [8.699, -8.353, 16.604], [5.79, -3.318, 16.617], [2.916, -3.34, 16.594], [-0.022, -3.349, 16.61], [10.153, -5.878, 16.615], [7.252, -5.873, 16.603], [2.875, -8.381, 16.611], [0.033, -8.389, 16.622], [1.444, -0.836, 16.595], [11.594, -3.359, 16.591], [8.681, -3.34, 16.595], [5.795, -8.369, 16.588], [4.356, -7.525, 18.156], [1.454, -7.533, 18.364], [-1.454, -7.531, 18.174], [-4.337, -7.538, 18.209], [5.799, -5.038, 18.185], [2.91, -5.026, 18.424], [0.004, -5.024, 18.286], [-2.893, -5.033, 18.496], [7.227, -7.53, 18.272], [7.249, -2.521, 18.414], [4.341, -2.506, 18.43], [1.45, -2.501, 18.208], [-1.435, -2.51, 18.326], [8.682, -5.036, 18.201], [10.141, -2.514, 18.429], [2.897, -6.685, 18.218], [0.008, -6.69, 18.196], [-2.894, -6.694, 18.318], [7.232, -9.215, 18.176], [4.343, -4.177, 18.215], [1.475, -4.194, 18.186], [-1.446, -4.189, 18.403], [8.691, -6.713, 18.33], [5.785, -6.699, 18.362], [5.801, -1.678, 18.52], [2.901, -1.682, 18.261], [0.003, -1.67, 18.314], [10.141, -4.175, 18.183], [7.249, -4.186, 18.244], [4.353, -9.215, 18.211], [8.264, -8.816, 20.681], [3.572, -8.03, 20.682], [12.502, -10.327, 20.722], [5.532, -12.814, 20.679], [1.337, -11.55, 20.711], [9.289, -13.491, 20.666], [9.347, -11.185, 24.554], [4.944, -10.372, 24.425], [0.691, -9.449, 24.644], [11.34, -7.425, 24.463], [6.978, -6.543, 24.447], [2.641, -5.592, 24.363], [8.151, -8.86, 28.017], [3.805, -8.024, 28.017], [12.497, -9.697, 28.017], [5.978, -12.624, 28.017], [1.632, -11.788, 28.017], [10.324, -13.46, 28.017], [9.237, -11.16, 31.559], [4.892, -10.324, 31.559], [0.546, -9.488, 31.559], [11.41, -7.397, 31.559], [7.064, -6.56, 31.559], [2.719, -5.724, 31.559]]}, "structure_relaxed_by_DFT": {"cell_angstrom": [[-4.346, -7.527, 0.0], [13.038, -2.509, 0.0], [0.0, 0.0, 37.059]], "elements": ["Re", "Re", "Re", "Re", "Re", "Re", "Re", "Re", "Re", "Re", "Re", "Re", "Re", "Re", "Re", "B", "B", "B", "B", "B", "B", "B", "B", "B", "B", "B", "B", "B", "B", "B", "B", "B", "B", "B", "B", "B", "B", "B", "B", "B", "B", "B", "B", "B", "B", "Re", "Re", "Re", "Re", "Re", "Re", "Re", "Re", "Re", "Re", "Re", "Re", "Re", "Re", "Re", "B", "B", "B", "B", "B", "B", "B", "B", "B", "B", "B", "B", "B", "B", "B", "B", "B", "B", "B", "B", "B", "B", "B", "B", "B", "B", "B", "B", "B", "B", "Re", "Re", "Re", "Re", "Re", "Re", "Re", "Re", "Re", "Re", "Re", "Re", "Re", "Re", "Re", "B", "B", "B", "B", "B", "B", "B", "B", "B", "B", "B", "B", "B", "B", "B", "B", "B", "B", "B", "B", "B", "B", "B", "B", "B", "B", "B", "B", "B", "B", "Re", "Re", "Re", "Re", "Re", "Re", "Re", "Re", "Re", "Re", "Re", "Re", "Re", "Re", "Re", "B", "B", "B", "B", "B", "B", "B", "B", "B", "B", "B", "B", "B", "B", "B", "B", "B", "B", "B", "B", "B", "B", "B", "B", "B", "B", "B", "B", "B", "B", "Ba", "Ba", "Ba", "Ba", "Ba", "Ba", "Ba", "Ba", "Ba", "Ba", "Ba", "Ba", "Ba", "Ba", "Ba", "Ba", "Ba", "Ba", "Ba", "Ba", "Ba", "Ba", "Ba", "Ba"], "positions_angstrom": [[5.794, -6.691, 5.5], [2.897, -6.691, 5.5], [-0.0, -6.691, 5.5], [-2.897, -6.691, 5.5], [7.243, -4.182, 5.5], [4.346, -4.182, 5.5], [1.448, -4.182, 5.5], [-1.449, -4.182, 5.5], [8.692, -6.691, 5.5], [8.692, -1.673, 5.5], [5.794, -1.673, 5.5], [2.897, -1.673, 5.5], [-0.0, -1.673, 5.5], [10.14, -4.182, 5.5], [7.243, -9.2, 5.5], [4.346, -5.854, 6.897], [1.449, -5.854, 6.897], [-1.449, -5.854, 6.897], [8.692, -8.364, 6.897], [5.794, -3.345, 6.897], [2.897, -3.345, 6.897], [-0.0, -3.345, 6.897], [10.14, -5.854, 6.897], [7.243, -5.854, 6.897], [2.897, -8.364, 6.897], [4.346, -0.836, 6.897], [1.449, -0.836, 6.897], [11.589, -3.345, 6.897], [8.692, -3.345, 6.897], [5.794, -8.364, 6.897], [5.794, -6.691, 7.626], [2.897, -6.691, 7.626], [-0.0, -6.691, 7.626], [-2.897, -6.691, 7.626], [7.243, -4.182, 7.626], [4.346, -4.182, 7.626], [1.448, -4.182, 7.626], [-1.449, -4.182, 7.626], [8.692, -6.691, 7.626], [8.692, -1.673, 7.626], [5.794, -1.673, 7.626], [2.897, -1.673, 7.626], [-0.0, -1.673, 7.626], [10.14, -4.182, 7.626], [7.243, -9.2, 7.626], [4.346, -5.854, 9.138], [1.449, -5.854, 9.138], [-1.449, -5.854, 9.138], [8.692, -8.364, 9.138], [5.794, -3.345, 9.138], [2.897, -3.345, 9.138], [-0.0, -3.345, 9.138], [10.14, -5.854, 9.138], [7.243, -5.854, 9.138], [2.897, -8.364, 9.138], [4.346, -0.836, 9.138], [1.449, -0.836, 9.138], [11.589, -3.345, 9.138], [8.692, -3.345, 9.138], [5.794, -8.364, 9.138], [5.794, -6.691, 10.646], [2.897, -6.691, 10.646], [0.0, -6.691, 10.646], [-2.897, -6.691, 10.646], [7.243, -4.182, 10.646], [4.346, -4.182, 10.646], [1.449, -4.182, 10.646], [-1.449, -4.182, 10.646], [8.692, -6.691, 10.646], [8.692, -1.673, 10.646], [5.794, -1.673, 10.646], [2.897, -1.673, 10.646], [0.0, -1.673, 10.646], [10.14, -4.182, 10.646], [7.243, -9.2, 10.646], [4.346, -5.854, 11.371], [1.449, -5.854, 11.371], [-1.449, -5.854, 11.371], [8.692, -8.364, 11.371], [5.794, -3.345, 11.371], [2.897, -3.345, 11.371], [0.0, -3.345, 11.371], [10.14, -5.854, 11.371], [7.243, -5.854, 11.371], [2.897, -8.364, 11.371], [0.0, -8.364, 11.371], [1.449, -0.836, 11.371], [11.589, -3.345, 11.371], [8.692, -3.345, 11.371], [5.794, -8.364, 11.371], [5.795, -6.69, 12.87], [2.896, -6.69, 12.869], [-0.001, -6.689, 12.871], [-2.896, -6.69, 12.872], [7.244, -4.182, 12.872], [4.346, -4.181, 12.869], [1.45, -4.184, 12.868], [-1.448, -4.182, 12.872], [8.693, -6.69, 12.872], [8.693, -1.674, 12.87], [5.794, -1.672, 12.872], [2.899, -1.671, 12.871], [-0.0, -1.672, 12.871], [10.139, -4.181, 12.869], [7.244, -9.202, 12.868], [4.346, -5.855, 14.374], [1.446, -5.857, 14.38], [-1.448, -5.855, 14.383], [8.694, -8.363, 14.382], [5.796, -3.345, 14.382], [2.899, -3.344, 14.376], [0.004, -3.347, 14.38], [10.142, -5.853, 14.384], [7.245, -5.854, 14.38], [2.898, -8.364, 14.381], [0.002, -8.361, 14.387], [1.451, -0.836, 14.377], [11.587, -3.348, 14.377], [8.69, -3.347, 14.382], [5.799, -8.364, 14.376], [5.793, -6.691, 15.068], [2.894, -6.696, 15.065], [-0.007, -6.69, 15.08], [-2.896, -6.688, 15.069], [7.239, -4.181, 15.075], [4.35, -4.178, 15.062], [1.453, -4.184, 15.07], [-1.448, -4.179, 15.066], [8.699, -6.69, 15.069], [4.347, -9.198, 15.065], [5.798, -1.673, 15.068], [2.903, -1.67, 15.07], [-0.002, -1.676, 15.066], [10.135, -4.185, 15.074], [7.25, -9.202, 15.067], [4.338, -5.849, 16.575], [1.459, -5.863, 16.578], [-1.468, -5.822, 16.593], [8.697, -8.355, 16.592], [5.785, -3.324, 16.597], [2.91, -3.341, 16.575], [-0.012, -3.346, 16.587], [10.154, -5.871, 16.596], [7.256, -5.869, 16.586], [2.889, -8.371, 16.594], [0.027, -8.383, 16.6], [1.442, -0.836, 16.58], [11.599, -3.352, 16.58], [8.683, -3.332, 16.583], [5.798, -8.365, 16.575], [4.351, -7.521, 18.151], [1.452, -7.521, 18.314], [-1.453, -7.528, 18.149], [-4.343, -7.536, 18.204], [5.796, -5.03, 18.164], [2.898, -5.017, 18.335], [0.008, -5.025, 18.252], [-2.892, -5.019, 18.388], [7.234, -7.524, 18.242], [7.247, -2.511, 18.314], [4.342, -2.508, 18.327], [1.452, -2.506, 18.178], [-1.44, -2.501, 18.281], [8.686, -5.019, 18.188], [10.144, -2.511, 18.337], [2.9, -6.678, 18.208], [0.002, -6.686, 18.153], [-2.894, -6.691, 18.253], [7.234, -9.207, 18.148], [4.336, -4.186, 18.17], [1.464, -4.192, 18.124], [-1.439, -4.182, 18.318], [8.691, -6.692, 18.29], [5.791, -6.69, 18.261], [5.796, -1.672, 18.397], [2.892, -1.672, 18.225], [0.009, -1.671, 18.275], [10.144, -4.168, 18.144], [7.243, -4.185, 18.211], [4.359, -9.206, 18.174], [8.245, -8.792, 20.778], [3.594, -8.087, 20.785], [12.464, -10.226, 20.8], [5.606, -12.698, 20.788], [1.274, -11.58, 20.792], [9.531, -13.563, 20.788], [9.149, -11.176, 24.628], [4.812, -10.302, 24.618], [0.465, -9.497, 24.702], [11.319, -7.438, 24.64], [6.982, -6.52, 24.623], [2.613, -5.726, 24.596], [8.116, -8.843, 28.182], [3.77, -8.006, 28.182], [12.461, -9.679, 28.182], [5.943, -12.606, 28.182], [1.597, -11.77, 28.182], [10.288, -13.443, 28.182], [9.202, -11.143, 31.724], [4.856, -10.306, 31.724], [0.51, -9.47, 31.724], [11.375, -7.379, 31.724], [7.029, -6.543, 31.724], [2.683, -5.706, 31.724]]}, "work_of_adhesion_is_capped": "The calculated work to part is larger than the metal's own work of cohesion, so the work of adhesion is the latter. The work to part is the interface's, and a margin of under about 0.1 J/m² doesn't settle which would break first.", "run_times": ["search of a film's placings with PET-MAD (204 atoms): 147 s on 16 vCPUs (AMD EPYC).", "r²SCAN+rVV10 relaxation of a slab, 5 runs (24 to 204 atoms): 43 to 1,094 s each on 16 vCPUs (Intel Xeon)."]}